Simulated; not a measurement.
{"formula": "Ta5GeB2", "space_group": "I4/mcm", "property": "shifts of the vibrations at Γ with pressure", "method": {"name": "harmonic modes at Γ, from force constants by perturbation theory in r²SCAN, in cells with 2% less and more volume, with the shape and atoms relaxed", "program": "The DFT code, with our own scripts for the modes and their slopes", "known_error": "In our only test on a metal, Sb, the slope was nearly twice the measured one, while in 14 insulators without moments, half of 62 measured slopes, all under 10 cm⁻¹ per GPa, were met within 0.4."}, "notes": ["A Grüneisen parameter is −d ln ν/d ln V, and a slope is that times the frequency over the bulk modulus, both at zero pressure and 0 K.", "In our tests, two codes' Grüneisen parameters differed by up to 0.15 for lines above 170 cm⁻¹, and mostly by up to 0.4 for those from 90 to 150, and none under 90 was compared. For a line near 90 cm⁻¹ that pressure softens fast, they were −5.9 and −4.4.", "In our tests on 20 non-magnetic metals in r²SCAN, 1.5 times the k-points along each axis changed the highest line's Grüneisen parameter by 3% or less in 18, and by 10 and 14% in the other two.", "The k-points can move a metal's low modes far: in our tests a denser mesh raised one by half in one metal, and made a large imaginary one real in another.", "The values leave out spin–orbit coupling."], "caution": "Some of these results are doubtful; see the notes after them.", "values": {"highest_mode_slope_cm-1_per_GPa": 3.6, "highest_mode_gruneisen_parameter": 1.49, "least_gruneisen_parameter_of_modes_from_50_cm-1": 1.1, "modes": [{"frequency_cm-1": 121, "symmetry": "Eu", "allowed_in": "infrared", "gruneisen_parameter": 1.3, "slope_cm-1_per_GPa": 0.7, "kinetic_energy_and_motion": "Ta 94%"}, {"frequency_cm-1": 124, "symmetry": "Eg", "allowed_in": "Raman", "gruneisen_parameter": 1.2, "slope_cm-1_per_GPa": 0.6, "kinetic_energy_and_motion": "Ta 99%"}, {"frequency_cm-1": 135, "symmetry": "A2g", "allowed_in": "neither Raman nor infrared", "gruneisen_parameter": 1.1, "slope_cm-1_per_GPa": 0.6, "kinetic_energy_and_motion": "Ta 71%, Ge 29%"}, {"frequency_cm-1": 137, "symmetry": "A1u", "allowed_in": "neither Raman nor infrared", "gruneisen_parameter": 1.4, "slope_cm-1_per_GPa": 0.8, "kinetic_energy_and_motion": "Ta 100%"}, {"frequency_cm-1": 140, "symmetry": "A1g", "allowed_in": "Raman", "gruneisen_parameter": 1.8, "slope_cm-1_per_GPa": 1.0, "kinetic_energy_and_motion": "Ta 97%"}, {"frequency_cm-1": 144, "symmetry": "B1u", "allowed_in": "neither Raman nor infrared", "gruneisen_parameter": 2.2, "slope_cm-1_per_GPa": 1.3, "kinetic_energy_and_motion": "Ta 100%"}, {"frequency_cm-1": 147, "symmetry": "Eg", "allowed_in": "Raman", "gruneisen_parameter": 1.8, "slope_cm-1_per_GPa": 1.0, "kinetic_energy_and_motion": "Ta 88%"}, {"frequency_cm-1": 151, "symmetry": "A2u", "allowed_in": "infrared", "gruneisen_parameter": 1.6, "slope_cm-1_per_GPa": 1.0, "kinetic_energy_and_motion": "Ta 93%"}, {"frequency_cm-1": 157, "symmetry": "B1u", "allowed_in": "neither Raman nor infrared", "gruneisen_parameter": 1.5, "slope_cm-1_per_GPa": 0.9, "kinetic_energy_and_motion": "Ta 98%"}, {"frequency_cm-1": 158, "symmetry": "Eu", "allowed_in": "infrared", "gruneisen_parameter": 1.3, "slope_cm-1_per_GPa": 0.8, "kinetic_energy_and_motion": "Ta 99%"}, {"frequency_cm-1": 158, "symmetry": "B2g", "allowed_in": "Raman", "gruneisen_parameter": 1.5, "slope_cm-1_per_GPa": 1.0, "kinetic_energy_and_motion": "Ta 100%"}, {"frequency_cm-1": 167, "symmetry": "Eg", "allowed_in": "Raman", "gruneisen_parameter": 1.7, "slope_cm-1_per_GPa": 1.1, "kinetic_energy_and_motion": "Ta 95%"}, {"frequency_cm-1": 172, "symmetry": "B1g", "allowed_in": "Raman", "gruneisen_parameter": 1.46, "slope_cm-1_per_GPa": 1.0, "kinetic_energy_and_motion": "Ta 100%"}, {"frequency_cm-1": 179, "symmetry": "B2u", "allowed_in": "neither Raman nor infrared", "gruneisen_parameter": 1.48, "slope_cm-1_per_GPa": 1.1, "kinetic_energy_and_motion": "Ta 100%"}, {"frequency_cm-1": 180, "symmetry": "B2g", "allowed_in": "Raman", "gruneisen_parameter": 1.96, "slope_cm-1_per_GPa": 1.4, "kinetic_energy_and_motion": "Ta 98%"}, {"frequency_cm-1": 182, "symmetry": "A1g", "allowed_in": "Raman", "gruneisen_parameter": 1.96, "slope_cm-1_per_GPa": 1.4, "kinetic_energy_and_motion": "Ta 99%"}, {"frequency_cm-1": 202, "symmetry": "Eu", "allowed_in": "infrared", "gruneisen_parameter": 1.33, "slope_cm-1_per_GPa": 1.1, "kinetic_energy_and_motion": "Ta 89%"}, {"frequency_cm-1": 204, "symmetry": "A2u", "allowed_in": "infrared", "gruneisen_parameter": 1.22, "slope_cm-1_per_GPa": 1.0, "kinetic_energy_and_motion": "Ta 95%"}, {"frequency_cm-1": 207, "symmetry": "A1u", "allowed_in": "neither Raman nor infrared", "gruneisen_parameter": 1.62, "slope_cm-1_per_GPa": 1.4, "kinetic_energy_and_motion": "Ta 100%"}, {"frequency_cm-1": 208, "symmetry": "Eu", "allowed_in": "infrared", "gruneisen_parameter": 1.32, "slope_cm-1_per_GPa": 1.1, "kinetic_energy_and_motion": "Ta 98%"}, {"frequency_cm-1": 233, "symmetry": "A2u", "allowed_in": "infrared", "gruneisen_parameter": 1.84, "slope_cm-1_per_GPa": 1.7, "kinetic_energy_and_motion": "Ge 82%, Ta 18%"}, {"frequency_cm-1": 251, "symmetry": "A2g", "allowed_in": "neither Raman nor infrared", "gruneisen_parameter": 1.79, "slope_cm-1_per_GPa": 1.8, "kinetic_energy_and_motion": "Ge 71%, Ta 28%"}, {"frequency_cm-1": 259, "symmetry": "Eg", "allowed_in": "Raman", "gruneisen_parameter": 1.8, "slope_cm-1_per_GPa": 1.9, "kinetic_energy_and_motion": "Ge 83%, Ta 17%"}, {"frequency_cm-1": 269, "symmetry": "Eu", "allowed_in": "infrared", "gruneisen_parameter": 1.78, "slope_cm-1_per_GPa": 1.9, "kinetic_energy_and_motion": "Ge 75%, Ta 25%"}, {"frequency_cm-1": 418, "symmetry": "A1g", "allowed_in": "Raman", "gruneisen_parameter": 2.27, "slope_cm-1_per_GPa": 3.8, "kinetic_energy_and_motion": "B 96%; stretches Ta–B"}, {"frequency_cm-1": 440, "symmetry": "B2g", "allowed_in": "Raman", "gruneisen_parameter": 2.22, "slope_cm-1_per_GPa": 3.9, "kinetic_energy_and_motion": "B 97%; stretches Ta–B"}, {"frequency_cm-1": 467, "symmetry": "Eu", "allowed_in": "infrared", "gruneisen_parameter": 1.54, "slope_cm-1_per_GPa": 2.9, "kinetic_energy_and_motion": "B 98%; stretches Ta–B"}, {"frequency_cm-1": 530, "symmetry": "Eg", "allowed_in": "Raman", "gruneisen_parameter": 1.48, "slope_cm-1_per_GPa": 3.2, "kinetic_energy_and_motion": "B 99%; stretches Ta–B"}, {"frequency_cm-1": 550, "symmetry": "A2u", "allowed_in": "infrared", "gruneisen_parameter": 1.41, "slope_cm-1_per_GPa": 3.1, "kinetic_energy_and_motion": "B 97%; stretches Ta–B"}, {"frequency_cm-1": 559, "symmetry": "B1u", "allowed_in": "neither Raman nor infrared", "gruneisen_parameter": 1.38, "slope_cm-1_per_GPa": 3.1, "kinetic_energy_and_motion": "B 98%; stretches Ta–B"}, {"frequency_cm-1": 577, "symmetry": "Eu", "allowed_in": "infrared", "gruneisen_parameter": 1.54, "slope_cm-1_per_GPa": 3.6, "kinetic_energy_and_motion": "B 97%; stretches Ta–B"}, {"frequency_cm-1": 586, "symmetry": "B1g", "allowed_in": "Raman", "gruneisen_parameter": 1.53, "slope_cm-1_per_GPa": 3.6, "kinetic_energy_and_motion": "B 100%; stretches Ta–B"}, {"frequency_cm-1": 596, "symmetry": "A2g", "allowed_in": "neither Raman nor infrared", "gruneisen_parameter": 1.49, "slope_cm-1_per_GPa": 3.6, "kinetic_energy_and_motion": "B 100%; stretches Ta–B"}], "bulk_modulus_GPa": 248, "percent_change_of_axes_for_1_percent_of_volume": {"a": 0.32, "c": 0.36}}, "structure": {"cell": {"a": 6.248, "c": 11.614}, "sites": [["Ta", "4c", 0, 0, 0], ["Ta", "16l", 0.166, 0.666, 0.1373], ["Ge", "4a", 0, 0, 0.25], ["B", "8h", 0.3803, 0.8803, 0]], "relaxed_in": "r²SCAN", "starting_structure": "a calculated one from the Materials Project"}, "ground_state": {"method": "r²SCAN", "program": "dft", "energy_above_hull_meV_per_atom": 0, "magnetic_order": "none"}, "notes_on_the_results": {"notes": ["If it's really a metal, free electrons largely hide the infrared lines.", "A separate calculation of its harmonic spectrum, by frozen waves, found no imaginary mode at its own wavevectors."]}, "run_times": {"this_property": ["r²SCAN relaxation in a fixed cell, 5 runs (16 atoms, 432 k-points): from 10 s (1 step) to 18 s (4 steps) on 16 vCPUs (AMD EPYC), summing to 70 s.", "r²SCAN DFPT Γ-point phonons with their ground state, 3 runs (16 atoms, 432 k-points): 14 to 21 min each on 16 vCPUs (AMD EPYC), summing to 56 min.", "Together these used 15 vCPU-hours."]}}